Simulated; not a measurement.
{"formula": "CeSiO4", "space_group": "I4_1/amd", "property": "point defect", "of": {"defect": "Y on Ce's site"}, "method": {"name": "HSE06 supercell at one k-point, with the atoms held where r²SCAN left them after a search in PBEsol, and corrected for its size", "program": "VASP 6.6.1, with our DFT code for the band gap and the permittivities, and pydefect 0.10.1 for the correction", "known_error": "Only two deep acceptors' levels were checked, which were 0.06 and 0.13 eV deeper than measured; it binds localised holes less deeply than our study in r²SCAN, by up to 2 eV in the widest gaps."}, "notes": ["Charges from +1 to −1 were calculated, in a supercell of 72 atoms whose images lie 9.9 Å apart. There, at one mean-value k-point, away from Γ, VASP relaxed ten defect structures with PBEsol, and then, with r²SCAN, the best at each charge that the defect held. A relaxation stops, often at its first step in the second functional, once it is predicted to gain under 4 meV more in the first or 8 meV in the second, and that gain is counted. One that runs out of steps may have up to 50 meV left. The size correction (after Kumagai and Oba) uses a static permittivity of 16 to 22 by axis.", "This Y has no valence electron left to give once the defect's charge is −1, so at +1 the further holes are on the host's atoms. Only the nearest neighbours are listed, so longer bonds may be left out.", "The remaining notes are on the crystal's structure and ground state.", "The gap in r²SCAN is typically 20 to 30% too narrow, by our tests."], "caution": "Some of these results are doubtful; see the notes after them.", "values": {"host_band_gap_eV": 3.18, "stable_charges": [1, -1], "further_charges_may_be_stable": true, "transition_levels": [{"charges": "+1/-1", "above_valence_band_eV": 0.44, "below_conduction_band_eV": 2.74}]}, "structure": {"origin_choice": 2, "cell": {"a": 6.996, "c": 6.234}, "sites": [["Ce", "4a", 0, 0.75, 0.125], ["Si", "4b", 0, 0.25, 0.375], ["O", "16h", 0, 0.0712, 0.2066]], "relaxed_in": "r²SCAN", "starting_structure": "a measured one from the Crystallography Open Database"}, "ground_state": {"method": "r²SCAN", "program": "our DFT code", "energy_above_hull_meV_per_atom": 22, "magnetic_order": "none"}, "notes_on_the_results": {"notes": ["VASP then ran HSE06 on three of the defect's structures and on the perfect cell, with the atoms held. Those are the states that were stable in r²SCAN or might become so, and the hybrid hasn't tested any other charge. The valence-band top is the perfect cell's highest level, moved by r²SCAN's step from its k-point to the true top, and the gap of 3.2 eV is HSE06's by our DFT code.", "As the Fermi level rises through the gap, the defect's charge goes from +1 to −1. (+1/−1) lies 0.44 eV above the valence-band top and 2.74 eV below the conduction-band bottom. It takes more than one electron at once, but there the charge 0 lies 0.09 eV higher, so near that a negative U isn't shown.", "Counting from the valence-band top, the study from r²SCAN's energies, in the same gap, has (0/−1) at 0.50 eV. That study's energy at a charge of 0 isn't plain r²SCAN's, whose self-interaction tends to spread a carrier. The trapped hole's energy is taken from its orbital, as calculated in the same structure without that carrier.", "At a charge of −1, it has 8 O at 2.30 to 2.42 Å, where Ce had 8 O at 2.30 to 2.42 Å. At a charge of +1, it has 7 O at 2.16 to 2.37 Å, where Ce had 8 O at 2.30 to 2.42 Å (of which 1 O is now 2.97 Å away), and lies 0.3 Å off the site, and one O atom has moved 1.8 Å off its site, and two O have formed a bond of 1.47 Å.", "At a charge of 0, HSE06 leaves a force of 1.0 eV/Å, net of any in the perfect cell, on an atom of a localised state that misses being stable by 0.09 eV, so that state might gain up to some tenths of an eV by relaxing. With self-interaction taken out, the study in r²SCAN traps a hole 0.50 eV from the valence-band top, at a charge of 0. Methods can differ by half an eV or more on such a carrier, even on one structure.", "Much of the conduction-band bottom lies on Ce, whose 4f levels r²SCAN misplaces, so the defect's levels are less sure than usual.", "No starting structure put a second hole into the first one's distortion, so a state with two may lie lower than any here, which would deepen its level or add one.", "HSE06 often makes so wide a gap too narrow, by a few tenths of an eV or, in the widest, by over 2 eV, so levels may lie further from one edge or both than is given, and one just inside the true gap may be missed."]}, "run_times": {"this_property": ["Our DFT code, r²SCAN single point (12 atoms, 4×4×4 k-mesh): 7 s on 4 vCPUs (Intel Xeon 6975P-C).", "Our DFT code, HSE06 single point with band energies (12 atoms, 4×4×4 k-mesh, bands at 3 k-points): 31 s on 16 vCPUs (Intel Xeon).", "Our DFT code, r²SCAN single point with band energies (12 atoms, 5×5×5 k-mesh, bands at 4 k-points): 8 s on 4 vCPUs (Intel Xeon).", "Our DFT code, r²SCAN DFPT Γ-point phonons, permittivity and Born charges with their ground state (12 atoms, 5×5×5 k-mesh, 6×6×6 k-mesh for the field's response in a reduced basis, 12×12×12 k-mesh for the sum of the electric susceptibility): 4.5 min on 16 vCPUs (Intel Xeon).", "pydefect, finite-size charge corrections, 18 runs: 2 to 3 s each on 4 vCPUs (AMD EPYC), summing to 43 s.", "Its runs, timed or not, include those on the perfect crystal, and the semilocal search for the defect's structures."]}}